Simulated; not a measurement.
{"formula": "LiSr2SiO4F", "space_group": "P2_1/m", "property": "lattice thermal conductivity", "of": {"temperature_K": 300}, "method": {"name": "the phonons' Boltzmann equation with three-phonon, four-phonon and isotope scattering, and wave-like tunnelling between branches, on forces from r²SCAN", "program": "The DFT code, phono3py 4.13 and FourPhonon 1.3, with our own scripts for the force constants", "known_error": "In our test of r²SCAN near 300 K on 7 crystals with such strongly damped phonons, it was typically a factor of 1.4 from the measured value, and mostly too low."}, "notes": ["The crystal is taken as perfectly ordered, and any mixing of its elements on one kind of site, as in a solid solution, would usually lower the conductivity, and greatly if their masses differ widely.", "The conductivity is a mean over directions, for the perfect lattice as it is at 0 K, whether or not that survives to this temperature.", "The force constants were fitted to the forces in 78 randomly displaced supercells, with Born charges found by perturbation theory with r²SCAN.", "The strongest bonds set the cubic forces' share, which says little of a loosely held atom.", "The carriers' medians are weighted by the heat that each mode carries, and that of the free path needn't be the product of the other two. These medians follow whichever modes still carry the heat, so more scattering can raise them.", "Branches are counted from the lowest at each wavevector.", "The phonons' mesh has 441 wavevectors, and a listed mode's share of the heat is that of all its equivalent wavevectors together. The modes nearest Γ also stand for the longer waves that the mesh misses, so their shares, and those of the lowest frequencies, depend on the mesh. The four-phonon rates are sampled at random, so the lifetime and share of a mode that is scattered mostly that way can be far off.", "Tunnelling between branches is in the conductivity, and is left out of the shares of the heat and of the medians.", "An element's sites are numbered in the order in which the structure lists them.", "Wavevectors q are in the reciprocal axes of the conventional cell.", "The remaining notes are on the crystal's structure and ground state.", "The gap in r²SCAN is typically 20 to 30% too narrow, by our tests."], "caution": "Some of these results are doubtful; see the notes after them.", "values": {"conductivity_W_per_m_K": 1.4, "conductivity_by_axis_W_per_m_K": {"a": 1.2, "b": 1.6, "c": 1.4}, "principal_conductivities_W_per_m_K": [1.1, 1.5, 1.6], "isotopically_pure_conductivity_W_per_m_K": 1.4, "conductivity_in_100_nm_grains_W_per_m_K": 1.3, "conductivity_by_axis_within_one_100_nm_grain_W_per_m_K": {"a": 1.2, "b": 1.6, "c": 1.4}, "frequency_below_which_heat_is_carried_in_100_nm_grains_cm-1": {"50%": 102, "90%": 366}, "percent_of_heat_by_the_lowest_three_branches_in_100_nm_grains": 41, "lattice_thermal_diffusivity_mm2_per_s": 0.56, "isochoric_heat_capacity_MJ_per_m3_K": 2.51, "heat_carriers": {"median_free_path_nm": 1.4, "median_speed_km_per_s": 2.5, "median_lifetime_ps": 0.71, "percent_of_heat_capacity_that_carries_half_the_heat": 2.5}, "frequency_below_which_heat_is_carried_cm-1": {"50%": 83, "90%": 350}, "percent_of_heat_by_frequency_cm-1": {"0 to 100": 54, "100 to 200": 23, "200 to 300": 10, "300 to 400": 5, "400 to 500": 3, "500 to 600": 3, "over 600": 2}, "percent_of_heat_by_branch": {"1": 14, "2": 23, "3": 8, "4": 6, "5": 2, "6": 1, "7 to 54": 46}, "modes_that_carry_the_most_heat": [{"branch": 2, "at": "q = (0, 0, 1/7)", "equivalent_wavevectors": 2, "frequency_cm-1": 27, "speed_km_per_s": 3.7, "lifetime_ps": 15, "percent_of_heat": 3.7}, {"branch": 2, "at": "q = (0, 1/9, 0)", "equivalent_wavevectors": 2, "frequency_cm-1": 23, "speed_km_per_s": 3.4, "lifetime_ps": 14, "percent_of_heat": 2.6}, {"branch": 4, "at": "q = (1/7, 0, −1/7)", "equivalent_wavevectors": 2, "frequency_cm-1": 58, "speed_km_per_s": 6.8, "lifetime_ps": 2.8, "percent_of_heat": 2.5}, {"branch": 2, "at": "q = (1/7, 0, 0)", "equivalent_wavevectors": 2, "frequency_cm-1": 26, "speed_km_per_s": 3.3, "lifetime_ps": 12, "percent_of_heat": 2.4}, {"branch": 3, "at": "q = (1/7, 0, 0)", "equivalent_wavevectors": 2, "frequency_cm-1": 43, "speed_km_per_s": 5.0, "lifetime_ps": 4.2, "percent_of_heat": 2.0}, {"branch": 1, "at": "q = (1/7, 1/9, 0)", "equivalent_wavevectors": 4, "frequency_cm-1": 34, "speed_km_per_s": 3.3, "lifetime_ps": 5.8, "percent_of_heat": 1.9}, {"branch": 2, "at": "q = (1/7, 1/9, −1/7)", "equivalent_wavevectors": 4, "frequency_cm-1": 44, "speed_km_per_s": 3.8, "lifetime_ps": 3.8, "percent_of_heat": 1.7}, {"branch": 1, "at": "q = (0, 0, 1/7)", "equivalent_wavevectors": 2, "frequency_cm-1": 24, "speed_km_per_s": 3.1, "lifetime_ps": 9.3, "percent_of_heat": 1.7}], "heat_capacity_weighted_anharmonic_linewidth_percent_of_frequency": 7.2, "cubic_forces_at_classical_thermal_displacements_percent_of_harmonic": 17, "four_phonon_percent_of_heat_carrying_phonons_scattering": 28, "tunnelling_percent_of_conductivity": 41}, "structure": {"cell": {"a": 6.547, "b": 5.402, "c": 6.936, "beta": 112.52}, "sites": [["Li", "2e", 0.148, 0.25, 0.8813], ["Sr", "2e", 0.1601, 0.25, 0.3732], ["Sr", "2e", 0.6355, 0.25, 0.8996], ["Si", "2e", 0.6546, 0.25, 0.3347], ["O", "2e", 0.4032, 0.25, 0.1563], ["O", "2e", 0.6601, 0.25, 0.5693], ["O", "4f", 0.2233, 0.5069, 0.7115], ["F", "2a", 0, 0, 0]], "relaxed_in": "r²SCAN", "starting_structure": "a calculated one from the Materials Project"}, "ground_state": {"method": "r²SCAN", "program": "dft", "energy_above_hull_meV_per_atom": 5, "magnetic_order": "none"}, "notes_on_the_results": {"notes": ["The direction of the lowest principal value lies 13° from the normal to b and c.", "The conductivity would be 30% higher without four-phonon scattering, and 1% lower in the relaxation-time approximation.", "Our own correction for the longest sound waves, which phono3py's mesh samples poorly, gives 7% of the conductivity.", "The grains' walls are taken to scatter every phonon. The conductivity in grains includes 0.58 W/(m K) of tunnelling, which was calculated again with the walls' scattering added to the modes' widths. The values by axis within one grain include tunnelling.", "Tunnelling isn't calculated again for the mean values without four-phonon scattering and with one isotope of each element, but is held at 0.58 W/(m K).", "By the fitted force constants, the lowest optical mode at Γ is 55 cm⁻¹, with 48% of its kinetic energy on O (26% on O3 and 20% on O2), 36% on Sr (27% on Sr1) and 16% on F; and the lowest mode of the waves that double the cell, at q = (1/2, 0, 0), is 36 cm⁻¹, with 55% of its kinetic energy on Sr (53% on Sr1) and 35% on O (33% on O3). Under 40 cm⁻¹ the fit can be off by tens of cm⁻¹, and can hide a weak instability. A mode can be low because its atoms are heavy, so these shares needn't show which atom is held most loosely.", "At 300 K its phonons are strongly damped. Heat then also shifts their frequencies, which is left out, and can change the value by a third or more.", "A separate calculation of its harmonic spectrum, by frozen waves, found no imaginary mode at its own wavevectors."]}, "run_times": {"this_property": ["Drawing of randomly displaced supercells: 2 s on 4 vCPUs (AMD EPYC).", "r²SCAN single point, 70 runs: from 6 s (72 atoms, 4 k-points) to 17 s (90 atoms, 6 k-points) on 16 vCPUs (AMD EPYC), summing to 12 min.", "r²SCAN single point, 12 runs: from 9 s (54 atoms, 4 k-points) to 22 s (90 atoms, 2 k-points) on 4 vCPUs (AMD EPYC), summing to 2.8 min.", "r²SCAN DFPT permittivity and Born charges with their ground state (18 atoms, 48 k-points, further k-points of its own for the field's response): 16 s on 16 vCPUs (AMD EPYC).", "phono3py and FourPhonon, phonon Boltzmann transport with three-phonon scattering and randomly sampled four-phonon processes, after a fit of force constants to given forces (18 atoms, 441 three-phonon q-points): 8.6 min on 16 vCPUs (AMD EPYC).", "Together these used 5.6 vCPU-hours."]}}